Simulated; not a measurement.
{"formula": "AgInF4", "space_group": "P2_1/c", "property": "lattice thermal conductivity", "of": {"temperature_K": 600}, "method": {"name": "the phonons' Boltzmann equation with three-phonon, four-phonon and isotope scattering, and wave-like tunnelling between branches, on forces from r²SCAN", "program": "The DFT code, phono3py 4.13 and FourPhonon 1.3, with our own scripts for the force constants", "known_error": "In our tests near 300 K, some in PBEsol, crystals that were too anharmonic for this method or had imaginary modes came out at 0.3 to 4 times the measured value."}, "notes": ["The crystal is taken as perfectly ordered, and any mixing of its elements on one kind of site, as in a solid solution, would usually lower the conductivity, and greatly if their masses differ widely.", "Wavevectors q are in the reciprocal axes of the conventional cell.", "The remaining notes are on the crystal's structure and ground state.", "r²SCAN puts Cu's and Ag's filled d levels too high, so such a compound's gap is typically 1 to 2 eV too narrow, and can close."], "caution": "Some of these results are doubtful; see the notes after them.", "structure": {"cell": {"a": 5.882, "b": 5.336, "c": 5.649, "beta": 97.83}, "sites": [["Ag", "2a", 0, 0, 0], ["In", "2d", 0.5, 0, 0.5], ["F", "4e", 0.1866, 0.1479, 0.3856], ["F", "4e", 0.384, 0.6804, 0.2945]], "relaxed_in": "r²SCAN", "starting_structure": "a calculated one from the Open Quantum Materials Database"}, "values": {"conductivity_W_per_m_K": null}, "ground_state": {"method": "r²SCAN", "program": "dft", "energy_above_hull_meV_per_atom": 18, "magnetic_order": "none"}, "notes_on_the_results": {"notes": ["The conductivity isn't settled, since in displacements as large as thermal motion's at 600 K the cubic forces are 34.0% of the harmonic ones, and we trust force constants of the lattice at rest only up to 30%. The fitted force constants give no imaginary phonon.", "Its phonons' widths are on average 35.3% of their frequencies, counting none as over 100%, where we trust this perturbation theory only up to 8%. Without four-phonon scattering, whose calculated rates are unsure once they are so high, the mean width would be 16.9%. The solution itself came to 0.67 W/(m K), as a mean over directions. That and the figures below may be far off, and count as no values. In our tests, crystals that were too anharmonic mostly came out at 0.4 to 0.9 times their measured conductivities, but CuI at 4 times. The force constants were fitted to the forces in 118 randomly displaced supercells, with Born charges found by perturbation theory with r²SCAN.", "By direction, the solution came to 0.60 W/(m K) along a, 0.71 along b and 0.69 along c, and its principal values are 0.59, 0.70 and 0.71. The lowest lies 15° from a.", "The heat capacity is 2.74 MJ/(m³ K). In displacements as large as classical thermal motion's, the cubic forces are 34% of the harmonic ones. The strongest bonds set that figure, which says little of a loosely held atom. Over all the modes, most of which carry little heat, the phonons' widths are on average 35.3% of their frequencies, and would be 16.9% without four-phonon scattering. Four-phonon collisions make 43% of the scattering of those that carry the heat.", "Half of the heat is carried by phonons below 123 cm⁻¹, and nine tenths below 434, in a spectrum that reaches 551 and whose widest gap runs from 338 to 377. Half is carried by free paths of over 0.19 nm, in modes that hold 13% of the heat capacity. Half is carried by phonons that are faster than 1.5 km/s, and half by those that live longer than 0.13 ps. These medians follow whichever modes still carry the heat, so more scattering can raise them.", "By frequency, in steps of 50 cm⁻¹ from zero, the shares of the heat are 22, 20, 14, 8, 5, 6, 4, 2, 12 and 2%, with 4% above 500. By branch, counted from the lowest at each wavevector, the first 6 carry 7, 8, 3, 4, 4 and 4%, and the other 30 together 71%.", "These are the 8 modes with the largest shares of the heat on this mesh of 729 wavevectors, each with its number of equivalent wavevectors, its frequency, speed and lifetime, and their joint share: branch 2 at q = (0, 1/9, 0), ×2, 19 cm⁻¹, 2.5 km/s, 5.0 ps, 2.7%; branch 2 at q = (1/9, 1/9, 0), ×4, 21 cm⁻¹, 2.5 km/s, 2.9 ps, 2.4%; branch 1 at q = (0, 1/9, 1/9), ×4, 15 cm⁻¹, 1.8 km/s, 2.6 ps, 1.3%; branch 1 at q = (1/9, 0, 0), ×2, 9 cm⁻¹, 1.8 km/s, 5.2 ps, 1.2%; branch 1 at q = (1/9, 1/9, 0), ×4, 12 cm⁻¹, 1.2 km/s, 4.5 ps, 0.9%; branch 2 at q = (0, 1/9, 1/9), ×4, 17 cm⁻¹, 1.6 km/s, 2.2 ps, 0.8%; branch 5 at q = (0, 1/9, 1/9), ×4, 42 cm⁻¹, 3.4 km/s, 0.50 ps, 0.8%; branch 1 at q = (0, 1/9, 0), ×2, 13 cm⁻¹, 1.7 km/s, 2.9 ps, 0.8%. The modes nearest Γ also stand for the longer waves that the mesh misses, so their shares, and those of the lowest frequencies, depend on the mesh. The four-phonon rates are sampled at random, so the lifetime and share of a mode that is scattered mostly that way can be far off.", "It would be 25% higher without four-phonon scattering, the same with one isotope of each element, and the same by relaxation times. Tunnelling between modes gives 78% of it, or 0.52 W/(m K), which is left out of the shares of the heat above. In grains of 100 nm, whose walls scatter every phonon, it is 0.67 W/(m K), or 100% as much. That includes 0.52 W/(m K) of tunnelling, which was calculated again with the walls' scattering added to the modes' widths. Of the heat in those grains, tunnelling aside, half is carried below 126 cm⁻¹ and nine tenths below 434, and the lowest three branches carry 17%. With tunnelling, the conductivity within such a grain is 0.60 W/(m K) along a, 0.71 along b and 0.68 along c. Tunnelling isn't calculated again for the mean values without four-phonon scattering and with one isotope of each element, but is held at 0.52 W/(m K).", "By the fitted force constants, the lowest optical mode at Γ is 29 cm⁻¹, with 89% of its kinetic energy on Ag; and the lowest mode of the waves that double the cell, at q = (1/2, 1/2, 1/2), is 20 cm⁻¹, with 89% of its kinetic energy on Ag. Under 40 cm⁻¹ the fit can be off by tens of cm⁻¹, and can hide a weak instability. A mode can be low because its atoms are heavy, so these shares needn't show which atom is held most loosely.", "At 600 K its phonons are strongly damped. Heat then also shifts their frequencies, which is left out, and can change the value by a third or more.", "A separate calculation of its harmonic spectrum, by frozen waves, found no imaginary mode at its own wavevectors."]}, "run_times": {"this_property": ["Drawing of randomly displaced supercells: 2 s on 4 vCPUs (AMD EPYC).", "r²SCAN single point, 96 runs: from 7 s (48 atoms, 9 k-points) to 23 s (60 atoms, 12 k-points) on 16 vCPUs, summing to 19 min.", "r²SCAN single point, 26 runs: from 14 s (36 atoms, 9 k-points) to 22 s (48 atoms, 2×2×2 k-mesh) on 4 vCPUs (AMD EPYC), summing to 8.2 min.", "r²SCAN DFPT permittivity and Born charges with their ground state (12 atoms, 126 k-points, further k-points of its own for the field's response): 63 s on 16 vCPUs (AMD EPYC).", "phono3py and FourPhonon, phonon Boltzmann transport with three-phonon scattering and randomly sampled four-phonon processes, after a fit of force constants to given forces (12 atoms, 729 three-phonon q-points): 6.9 min on 16 vCPUs (AMD EPYC).", "Together these used 7.9 vCPU-hours."]}}